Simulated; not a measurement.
{"formula": "Sr2IrNbO6", "space_group": "C2/m", "property": "orbital make-up of the electronic states", "method": {"name": "r²SCAN, with Löwdin's projections of the states", "program": "our DFT code", "known_error": "In our tests on 61 crystals, our DFT code and VASP agreed within 0.05 eV on a centre and 1 point on a share nine times in ten, but another choice of orbitals often changes a share by 10 to 60% of itself, and typically moves a centre by 0.1 eV, or by 0.3 for an early metal's d and 0.7 for a metal's p."}, "notes": ["Our DFT code projects the states on free atoms' orbitals, made orthogonal by Löwdin's method, and our own script averages over energy, so counts and shares are approximate.", "A shell's centre is the mean energy of the middle 80% of its filled states, over all its element's atoms, and its marks are the means around their 10% and 90% points. Its count includes its share of the bonds, so a formally empty shell has one too.", "What a shell has below the lowest energy that is counted, as in the 2s bands of N, O and F, is left out, so its count can be short.", "Energies are from the valence-band top, and states are counted down to −12 eV. A shell may have gaps between its marks, so its centre is a mean and needn't be a level. Weight in a distant band can pull a mark far out, and the centre too.", "The shares of the highest filled and the lowest empty state are means over any states that are degenerate with them. Those within 0.3 eV can differ, since a flatter band nearby can outweigh that state.", "The rest of the states lies in shells that aren't named, such as most elements' outer s, or in no orbital, as between the atoms. Most metals' empty p shells aren't projected on, so their neighbours' counts and shares take in part of that weight.", "The empty d shell of Sr is projected on for the shares, and not for the counts.", "The d shell of Sr is wide enough to take in part of the neighbours' states, so its weight in the filled states can be too high.", "These states are calculated without spin–orbit coupling, which would split Ir 5d.", "The remaining notes are on the crystal's structure and ground state.", "In our tests on compounds of Rh, Ir, Pd, Pt or Au with oxygen or a halogen, the gap in r²SCAN was typically 30 to 50% narrower than HSE06's, which may itself be too wide.", "With spin–orbit coupling a gap in r²SCAN is usually too narrow, so it needn't be nearer the real one than the gap without."], "values": {"filled_shells": {"Ir 5d": {"electrons_per_atom": 7.0, "centre_eV": -2.95, "lower_mark_eV": -6.9, "upper_mark_eV": -0.2}, "Nb 4d": {"electrons_per_atom": 2.7, "centre_eV": -5.65, "lower_mark_eV": -7.5, "upper_mark_eV": -2.1}, "O 2p": {"electrons_per_atom": 5.0, "centre_eV": -4.54, "lower_mark_eV": -6.9, "upper_mark_eV": -2.3}}, "shares_within_0.3_eV_of_the_valence_band_top_percent": {"Ir 5d": 60, "O 2p": 36, "Sr 4d": 1, "Nb 4d": 1, "the rest": 1}, "shares_within_0.3_eV_of_the_conduction_band_bottom_percent": {"Ir 5d": 41, "Nb 4d": 34, "O 2p": 12, "Sr 4d": 2, "the rest": 11}, "shares_of_the_highest_filled_state_percent": {"Ir 5d": 59, "O 2p": 39, "Sr 4d": 1, "the rest": 1}, "shares_of_the_lowest_empty_state_percent": {"Ir 5d": 47, "Nb 4d": 30, "O 2p": 9, "Sr 4d": 1, "the rest": 13}}, "structure": {"cell": {"a": 9.752, "b": 5.603, "c": 5.676, "beta": 125.58}, "sites": [["Sr", "4i", 0.2512, 0, 0.7482], ["Ir", "2a", 0, 0, 0], ["Nb", "2d", 0, 0.5, 0.5], ["O", "4i", 0.2538, 0, 0.1992], ["O", "8j", 0.0286, 0.2524, 0.2833]], "relaxed_in": "r²SCAN", "starting_structure": "a calculated one, made by putting other elements into a structure from the Materials Project or the Crystallography Open Database and relaxing it with the learned potential PET-OMat"}, "ground_state": {"method": "r²SCAN", "program": "our DFT code", "energy_above_hull_meV_per_atom": 4, "magnetic_order": "none"}, "run_times": {"this_property": ["Our DFT code, r²SCAN single point with density of states, 2 runs (10 atoms, 6×6×6 k-mesh, 12×12×12 k-mesh for the density of states): 24 to 43 s each on 16 vCPUs.", "Of these, the runs added for the analysis of the shells (methods run: r²SCAN) used 6.4 vCPU-minutes.", "Of these, the runs added for the analysis of the band edges (methods run: r²SCAN) used 11 vCPU-minutes.", "A calculation may also rest on runs that weren't added for it."]}}